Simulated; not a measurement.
{"formula": "CaZrO3", "space_group": "Pm-3m", "property": "an error bar on a formation energy", "method": {"name": "BEEF-vdW's ensemble, starting from the crystal as relaxed in r²SCAN", "program": "VASP 6.6.1", "settings": {"compare": "elements"}, "run_in": "BEEF-vdW", "as_run": ["Energies in BEEF-vdW, by VASP. Each spread is one standard deviation over its ensemble of functionals, with the structures and densities held.", "The crystal was relaxed again in BEEF-vdW, without spin, as its ground state had no moments, and its volume grew by 2.6%."], "by_quantity": ["formation energy: BEEF-vdW, with its ensemble's spread"], "in_general": "The crystal, its elements and competing phases are relaxed in BEEF-vdW, a trained functional with an ensemble of variants (Wellendorff et al., 2012). Of our 124 nonmagnetic compounds, 65% had a measured enthalpy within one spread. BEEF-vdW's formation enthalpies were 0.18 eV per atom too shallow for insulators, 0.12 for carbides, nitrides and borides, and about right for intermetallics. The spread misses errors that all variants share, as in NiO. VASP gives the energies, their parts, forces and stresses, and ASE makes the ensemble's members from the parts. Our own scripts step the structures to their minima, take differences between phases, and work out the members' spread and shares."}, "notes": ["Energies in BEEF-vdW, by VASP. Each spread is one standard deviation over its ensemble of functionals, with the structures and densities held.", "It wasn't set against any competing phase."], "structure": {"cell": {"a": 4.112}, "sites": [["Ca", "1a", 0, 0, 0], ["Zr", "1b", 0.5, 0.5, 0.5], ["O", "3c", 0, 0.5, 0.5]], "relaxed_in": "r²SCAN", "starting_structure": "a calculated one from the Materials Project"}, "values": {"formation_energy_in_BEEF-vdW_in_eV_per_atom": -3.175, "spread_of_the_formation_energy_over_BEEF-vdW's_ensemble_in_eV_per_atom": 0.304}, "notes_on_the_results": {"notes": ["The crystal was relaxed again in BEEF-vdW, without spin, as its ground state had no moments, and its volume grew by 2.6%.", "Formation energy: −3.175 eV per atom, with a spread of 0.304, from fcc Ca (space group Fm-3m), hcp Zr (space group P6_3/mmc) and O₂ molecules."], "on_the_method": {"caveats": ["At room temperature the crystal is orthorhombic, so a measurement may be of that form and not of this one."], "uncertainty_of_the_calculation": {"formation energy": "0.3 eV per atom"}}}, "run_times": {"this_calculation": ["VASP, BEEF-vdW single point, 2 runs (5 atoms): 14 s (7×7×7 k-mesh) and 33 s (5×5×5 k-mesh, light settings) on 16 vCPUs (AMD EPYC).", "The learned potential PET-OMat, finite-difference Hessian to precondition DFT's relaxation (5 atoms): 11 s on 4 vCPUs (AMD EPYC).", "VASP, BEEF-vdW relaxation (5 atoms, 5×5×5 k-mesh, 3 steps): 30 s on 16 vCPUs (AMD EPYC).", "VASP, BEEF-vdW single point with its error ensemble, 4 runs: from 15 s (1 atom, 14×14×14 k-mesh) to 4.4 min (2 atoms, 1 k-point, spin-polarised) on 16 vCPUs (AMD EPYC), summing to 5.4 min.", "Together these used 1.8 vCPU-hours."]}}